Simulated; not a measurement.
{"formula": "RhSeI", "space_group": "P2_1/m", "property": "one free layer's structure and bands, and the energy to peel it off the crystal", "method": {"name": "r²SCAN+rVV10, with HSE06 for the gap that is marked so", "program": "dft", "known_error": "In our tests its exfoliation energies lay within the wide scatter of measurements for three crystals and 35% under the one measurement for a fourth, the gaps of 11 monolayers were on average a fifth narrower than tunnelling spectra give on a substrate (which itself narrows them), and the ionisation energies of three dichalcogenides were within 0.15 eV of the usual values on a substrate, so that with the narrow gaps their affinities came out 0.4 to 0.6 eV too large, while wide-gap BN's ionisation energy was 1.5 eV too small. Those tests were all without HSE06."}, "notes": ["X lies along the layer's a, and Y along its b.", "Here k is in the reciprocal vectors of the layer's cell.", "The layer's other figures leave out spin–orbit coupling.", "The shortest contact between the crystal's layers is Se–I.", "The layer was relaxed with about 14 Å of vacuum between its images, keeping its symmetry, and wasn't tested for distortions or unstable vibrations. Its cell is converged to about 0.3% by its stress, with any steps made between relaxations in fixed cells.", "The space group and the ground state are the bulk crystal's, as are the sizes of the errors in the later notes, though their warnings about the method hold for the layer too."], "caution": "Some of these results are doubtful; see the notes after them.", "values": {"exfoliation_energy_meV_per_Å2": 16.4, "exfoliation_energy_meV_per_atom": 68, "exfoliation_energy_from_a_better_stacking_meV_per_Å2": 17.7, "layer_band_gap_eV": 1.23, "layer_gap_is_direct": false, "layer_least_direct_gap_eV": 1.34, "layer_valence_top_at": "a point near k = (0.12, 0.5)", "layer_conduction_bottom_at": "Y", "layer_band_gap_hse06_eV": 1.89, "layer_band_gap_with_spin_orbit_eV": 1.17, "layer_ionisation_energy_eV": 5.42, "layer_electron_affinity_eV": 4.19, "layer_magnetic_order": "none", "layer_thickness_between_outermost_nuclei_Å": 3.17, "layer_strain_when_freed_percent": {"least": -0.6, "greatest": -0.2}, "layer_spacing_in_the_crystal_Å": 6.22, "shortest_contact_between_layers_Å": 3.87}, "structure": {"free_layer": {"layer_group_in_its_standard_setting": "p2_1/m11", "cell": {"a": 3.698, "b": 6.639, "gamma": 90.0}, "columns": ["element", "x", "y", "height_Å"], "atoms": [["Rh", 0.75, 0.2342, -0.024], ["Rh", 0.25, 0.7658, 0.024], ["Se", 0.25, 0.0765, -1.251], ["Se", 0.75, 0.9235, 1.251], ["I", 0.75, 0.5783, -1.584], ["I", 0.25, 0.4217, 1.584]], "relaxed_in": "r²SCAN+rVV10"}, "bulk_crystal": {"cell": {"a": 6.24, "b": 3.706, "c": 6.681, "beta": 94.37}, "sites": [["Rh", "2e", 0.0079, 0.25, 0.2337], ["Se", "2e", 0.7972, 0.25, 0.9125], ["I", "2e", 0.2486, 0.25, 0.5996]], "relaxed_in": "r²SCAN+rVV10", "starting_structure": "a calculated one from the Alexandria database"}}, "ground_state": {"method": "r²SCAN+rVV10", "program": "dft", "energy_above_hull_meV_per_atom": 27, "magnetic_order": "none"}, "notes_on_the_results": {"notes": ["By an estimate from runs of rigid layers, the crystal would gain 1.3 meV/Å² by sliding its layers to another stacking.", "Where the edges lie is less sure than the gap, since other valleys may come close.", "In HSE06, by the DFT code, at the same positions and without spin–orbit coupling, the layer's gap is 1.89 eV, indirect by 0.12 eV. The crystal's gap in HSE06 is 1.53 eV.", "In the DFT code's r²SCAN+rVV10, the layer's gap is 1.17 eV with spin–orbit coupling and 1.23 eV without.", "The remaining notes are on the crystal's structure and ground state.", "Another structure of this formula, one from our own calculations in space group F-43m, lies 24 meV per atom below the crystal.", "In our tests on compounds of Rh, Ir, Pd, Pt or Au with oxygen or a halogen, so narrow a gap in r²SCAN+rVV10 was typically 45 to 65% narrower than HSE06's, which may itself be too wide."]}, "run_times": {"this_property": ["r²SCAN+rVV10 single point, 10 runs (6 atoms): from 10 s (24 k-points, cell with vacuum) to 39 s (270 k-points) on 4 vCPUs (Intel Xeon), summing to 3.2 min.", "r²SCAN+rVV10 single point (6 atoms, 270 k-points): 10 s on 16 vCPUs (Intel Xeon).", "r²SCAN+rVV10 relaxation in a fixed cell, 4 runs (6 atoms, 45 k-points, cell with vacuum): from 6 s (6 steps) to 13 s (5 steps) on 16 vCPUs, summing to 32 s.", "r²SCAN+rVV10 single point with band energies, 6 runs (6 atoms, 24 k-points, cell with vacuum): from 6 s to 33 s (both of those: bands at 69 k-points) on 16 vCPUs, summing to 84 s.", "HSE06 single point with band energies (6 atoms, 32 k-points, bands at 6 k-points, cell with vacuum): 33 s on 32 vCPUs (Intel Xeon).", "HSE06 single point with band energies (6 atoms, 96 k-points, bands at 10 k-points): 26 s on 16 vCPUs (Intel Xeon).", "r²SCAN+rVV10+SOC single point with band energies (6 atoms, 16 k-points, bands at 16 k-points, cell with vacuum): 16 s on 16 vCPUs (Intel Xeon).", "Together these used 75 vCPU-minutes."]}}